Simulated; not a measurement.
{"formula": "Sr4RhPt", "space_group": "C2/c", "property": "orbital make-up of the electronic states", "method": {"name": "r²SCAN, with Löwdin's projections of the states", "program": "our DFT code", "known_error": "In our tests on 61 crystals, our DFT code and VASP agreed within 0.05 eV on a centre and 1 point on a share nine times in ten, but another choice of orbitals often changes a share by 10 to 60% of itself, and typically moves a centre by 0.1 eV, or by 0.3 for an early metal's d and 0.7 for a metal's p."}, "notes": ["Our DFT code projects the states on free atoms' orbitals, made orthogonal by Löwdin's method, and our own script averages over energy, so counts and shares are approximate.", "A shell's centre is the mean energy of the middle 80% of its filled states, over all its element's atoms, and its marks are the means around their 10% and 90% points. Its count includes its share of the bonds, so a formally empty shell has one too.", "Energies are from the Fermi level, and states are counted down to −12 eV. A shell may have gaps between its marks, so its centre is a mean and needn't be a level. Weight in a distant band can pull a mark far out, and the centre too.", "Densities of states are of both spins, and are converged to about 5%, except beside narrow peaks and in dips. Those at the Fermi level are averaged over about 0.1 eV, so beside a steep edge they take in its tail.", "The rest of the states lies in shells that aren't named, such as most elements' outer s, or in no orbital, as between the atoms. Most metals' empty p shells aren't projected on, so their neighbours' counts and shares take in part of that weight.", "The empty d shell of Sr is projected on for the shares, and not for the counts.", "The d shell of Sr is wide enough to take in part of the neighbours' states, so its weight at the Fermi level can be too high.", "These states are calculated without spin–orbit coupling, which would split Pt 5d."], "structure": {"cell": {"a": 9.725, "b": 14.177, "c": 6.886, "beta": 125.07}, "sites": [["Sr", "8f", 0.1287, 0.1775, 0.0964], ["Sr", "8f", 0.2011, 0.4434, 0.2594], ["Rh", "4e", 0, 0.0024, 0.25], ["Pt", "4e", 0, 0.6358, 0.25]], "relaxed_in": "r²SCAN", "starting_structure": "a calculated one from the Alexandria database"}, "values": {"filled_shells": {"Rh 4d": {"electrons_per_atom": 9.0, "centre_eV": -1.6, "lower_mark_eV": -2.0, "upper_mark_eV": -1.1}, "Pt 5d": {"electrons_per_atom": 9.6, "centre_eV": -2.74, "lower_mark_eV": -2.9, "upper_mark_eV": -2.5}}, "states_at_the_fermi_level_per_eV_per_atom": 0.44, "mean_states_per_eV_per_atom_in_ranges_from_the_fermi_level": {"−1.5 to 0 eV": 0.66, "−0.3 to 0 eV": 0.46, "0 to 0.3 eV": 0.39, "0 to 1.5 eV": 0.73}, "shares_at_the_fermi_level_percent": {"Sr 4d": 60, "Rh 4d": 10, "Pt 5d": 3, "the rest": 27}, "states_at_the_fermi_level_per_eV_per_atom_of_its_element": {"Sr 4d": 0.4, "Rh 4d": 0.26, "Pt 5d": 0.069}}, "ground_state": {"method": "r²SCAN", "program": "our DFT code", "energy_above_hull_meV_per_atom": 11, "magnetic_order": "none"}, "notes_on_the_results": {"notes": ["Within 1.5 eV of the Fermi level the density of states, per eV and atom and averaged over about 0.1 eV, is highest (1.99) at the lower end of that range. Within 1.5 eV of the Fermi level it is lowest (0.37) at +0.20 eV."]}, "run_times": {"this_property": ["Our DFT code, r²SCAN single point with density of states, 2 runs (12 atoms, 6×6×6 k-mesh, 11×11×11 k-mesh for the density of states): 76 to 89 s each on 16 vCPUs (AMD EPYC).", "Of these, the runs added for the analysis of the shells (methods run: r²SCAN) used 20 vCPU-minutes.", "Of these, the runs added for the analysis of the Fermi level (methods run: r²SCAN) used 24 vCPU-minutes.", "A calculation may also rest on runs that weren't added for it."]}}